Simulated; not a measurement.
{"formula": "Sc2CuSn6", "space_group": "Cmmm", "property": "Bader charges", "method": {"name": "r²SCAN, with Bader's analysis of the density", "program": "our DFT code", "known_error": "In our tests on over 100 crystals, our DFT code's and VASP's mean charges of an element differed by 0.01 e in the median, and by about 0.3 e at most, in perchlorates, where our DFT code's match a calculation with all the electrons."}, "notes": ["Sites are numbered by element in the order of the structure's list, and are given only where an element's atoms differ by 0.05 e or more.", "A Bader charge is not an oxidation state: in a salt it's usually smaller, and in an alloy it also counts how the atoms share the space.", "Our own script averages the atoms' charges, and gives any maximum of the density on a bond between two like atoms of a non-metal or metalloid to those atoms.", "Electrons between the atoms, as in an electride, count as an atom's unless the density has a maximum there.", "The values leave out spin–orbit coupling.", "The remaining notes are on the crystal's structure and ground state.", "r²SCAN puts grey tin, the reference for Sn, about 0.1 eV per atom too far below white tin, the metal (against the real difference in Mehl et al., arXiv:2010.07168). So a metal's formation energy can be about 0.1 eV too high for each Sn atom, as our fit to measured intermetallics also finds, with a wide scatter. That changes its energy above the hull only where elemental Sn is a competing phase."], "structure": {"cell": {"a": 4.344, "b": 21.817, "c": 4.362}, "sites": [["Sc", "4i", 0, 0.1789, 0], ["Cu", "2c", 0.5, 0, 0.5], ["Sn", "4i", 0, 0.4253, 0], ["Sn", "4j", 0, 0.0752, 0.5], ["Sn", "4j", 0, 0.2954, 0.5]], "relaxed_in": "r²SCAN", "starting_structure": "a calculated one, made by putting other elements into a structure from the Materials Project or the Crystallography Open Database and relaxing it with the learned potential PET-OMat"}, "values": {"mean_charges_e": {"Sc": 1.44, "Cu": -0.36, "Sn": -0.42}, "charges_of_unlike_sites_e": {"Sn1": -0.17, "Sn2": -0.17, "Sn3": -0.91}, "mean_basin_volumes_Å3": {"Sc": 13.2, "Cu": 15.1, "Sn": 27.5}}, "ground_state": {"method": "r²SCAN", "program": "our DFT code", "energy_above_hull_meV_per_atom": 76, "magnetic_order": "none"}, "run_times": {"this_property": ["Our DFT code, r²SCAN single point with Bader charges (9 atoms, 480 k-points): 37 s on 4 vCPUs (AMD EPYC)."]}}